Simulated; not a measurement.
{"formula": "Fe2Si3", "space_group": "P-4c2", "property": "refractive index and optical absorption", "method": {"name": "r²SCAN by independent particles, moved to HSE06's gap, without excitons, local fields, phonons or spin–orbit coupling", "program": "dft", "known_error": "We have no test on magnets, and in our tests on 54 other crystals with direct gaps over 1.2 eV, it missed the refractive index measured below the gap by 3% on average."}, "notes": ["HSE06 can open a false gap in a magnetic chalcogenide, pnictide or intermetallic compound of V, Cr, Fe, Co or Ni that is really a metal, or make a real gap far too wide: in one of our tests three times the measured one.", "The onsets share the error of HSE06's gap. In our tests on 44 magnetic insulators of 3d metals, HSE06 missed the measured gap, mostly an edge of absorption, by 0.7 eV on average, and was usually too wide.", "The remaining notes are on the crystal's structure and ground state.", "r²SCAN puts the magnetic metals Cr, Fe and Co too low in energy beside many of their compounds, so one that has been made can seem unstable, most of all where that element is among its competing phases.", "r²SCAN can choose the wrong magnetic order, or give one to a crystal that really has none."], "caution": "Some of these results are doubtful; see the notes after them.", "values": {"refractive_index_at_long_wavelengths": 4.32, "electronic_permittivity": 18.7, "refractive_index_at_589_nm": 5.64, "refractive_index_at_589_nm_by_polarisation": {"across c": 5.37, "along c": 6.21}, "birefringence_at_long_wavelengths": 0.259, "birefringence_at_589_nm": 0.836, "abbe_number": null, "onset_of_direct_absorption_at_1_per_μm_eV": 1.5, "onset_above_band_gap_eV": 0.81, "onset_of_direct_absorption_at_10_per_μm_eV": 1.89, "direct_absorption_at_589_nm_per_μm": 28, "efficiency_of_an_ideal_solar_cell_0.5_μm_thick_by_direct_absorption_percent": 10.7}, "structure": {"cell": {"a": 5.286, "c": 8.384}, "sites": [["Fe", "2a", 0, 0, 0.25], ["Fe", "2d", 0.5, 0.5, 0], ["Fe", "4i", 0, 0.5, 0.1289], ["Si", "4e", 0.3252, 0.3252, 0.25], ["Si", "8j", 0.1474, 0.2912, 0.9098]], "relaxed_in": "r²SCAN", "starting_structure": "a guess, made by putting other elements into a known structure and scaling its cell"}, "ground_state": {"method": "r²SCAN", "program": "dft", "energy_above_hull_meV_per_atom": 106, "magnetic_order": "ferrimagnetic"}, "notes_on_the_results": {"notes": ["Every transition is moved up by 0.79 eV, which makes the least direct gap 1.16 eV, as in HSE06. The band gap in HSE06 is 0.69 eV, and without phonons nothing is absorbed between the two.", "The transition across r²SCAN's least direct gap, at Γ, is forbidden or nearly so: its Kane energy 2|p|²/m is under 0.01 eV. The first transition at that point whose mean Kane energy is 1 eV or more lies 1.27 eV higher.", "Direct absorption that is under 1 per μm, but can still matter in a thick piece, begins at the least direct gap of 1.16 eV.", "Some polarisation reaches 1 per μm at 1.43 eV, and at 1.68 eV all of them do, a spread of 0.25 eV. By axis, it is first reached at 1.68 eV across c and 1.43 eV along c.", "Up to 8 eV, the mean ε₂, smoothed by 0.1 eV, has peaks of 23 at 2.5 eV and 23 at 6.4 eV.", "Light of 589 nm lies above the direct gap, so the index there is the real part of a complex one, which we haven't tested and which can change fast with the wavelength. The mean index doesn't rise from 656 nm to 486, where it is 5.78 and 4.93, so it has no Abbe number.", "Sunlight (AM1.5G) offers 60.8 mA/cm² above the band gap of 0.69 eV, of which a film 500 nm thick on a mirror, with no reflection at its front, absorbs 29.0 by direct transitions. With only the radiative loss of a perfect absorber with that gap, a film's efficiency would be 10.7%. With so indirect a gap a real film also absorbs with a phonon's help, as silicon does, and could be far more efficient. That is as uncertain as the absorption near the edge.", "The shift exceeds the gap that it corrects, so the strength of the absorption near the edge is uncertain. Where that absorption is strong, the index is uncertain too, even at long wavelengths. In a magnet one shift for all transitions is crude, and those within an ion's own shell, which colour many such crystals, are missing.", "The remaining notes are on the crystal's structure and ground state.", "Another structure of this formula, one built by analogy with a form of Ru₂Si₃, in space group Pbcn, lies 26 meV per atom below the crystal.", "Calculated moments can open a gap as narrow as this crystal's in one that is really a metal, as r²SCAN's do in TaSe₂, though a real gap may also be wider."]}, "run_times": {"this_property": ["HSE06 single point with band energies (20 atoms, 32 k-points, bands at 1 k-point, spin-polarised): 50 s on 16 vCPUs (AMD EPYC).", "HSE06 single point (20 atoms, 32 k-points, spin-polarised): 41 s on 16 vCPUs (AMD EPYC).", "r²SCAN single point with independent-particle optics (20 atoms, 150 k-points, 75-point k-mesh for the optics, 182 bands, k·p interpolation between the k-points, spin-polarised): 2.6 min on 4 vCPUs (AMD EPYC).", "r²SCAN single point with independent-particle optics (20 atoms, 150 k-points, 1 k-point for the optics, 63 empty bands, spin-polarised): 2.6 min on 4 vCPUs (AMD EPYC).", "Together these used 45 vCPU-minutes."]}}